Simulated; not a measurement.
{"material": "amorphous Fe₅₇Co₂₁Ta₁₂Mo₁₀", "nominal_atomic_percent": {"Co": 21.0, "Fe": 57.0, "Mo": 10.0, "Ta": 12.0}, "how_its_cells_were_made": "The learned potential PET-OMat-S 1.0 cooled 4 melts of about 100 atoms (starting temperature 1900 to 2000 K) at 15 to 48 K/ps, with its pressure corrected to DFT's, to 45% of their starting temperature, and then to 300 K in a few ps. VASP, in r²SCAN at one k-point, with collinear spin from a ferromagnetic start, then relaxed each glass's atoms and volume at 0 K. So fast a quench leaves more disorder than a real glass has, and the composition may really crystallise or unmix.", "cell": "Number 1 of 4. One cell's values scatter about the glass's.", "atoms_in_the_cell": {"Co": 20, "Fe": 56, "Mo": 10, "Ta": 12}, "structure": {"method": "A learned potential's quench, relaxed in r²SCAN by VASP.", "cubic_cell_side_angstrom": 10.797, "positions_angstrom": {"Co": [[5.78, 4.97, 6.92], [9.9, 0.3, 8.72], [6.92, 6.47, 10.17], [3.89, 1.08, 10.14], [4.19, 6.14, 2.83], [5.43, 9.18, 6.93], [1.99, 4.78, 9.36], [5.53, 10.72, 8.73], [1.69, 10.57, 5.81], [10.78, 9.94, 3.96], [9.6, 3.29, 7.38], [6.5, 1.36, 3.91], [6.09, 4.54, 9.18], [0.17, 1.54, 5.27], [8.43, 3.21, 3.22], [3.34, 0.08, 7.8], [2.18, 7.83, 1.66], [5.65, 10.48, 0.46], [0.24, 7.39, 3.62], [9.31, 10.11, 1.68]], "Fe": [[8.55, 2.18, 9.66], [0.78, 1.31, 7.52], [7.75, 0.65, 7.75], [3.86, 10.19, 2.25], [7.83, 10.6, 10.18], [3.64, 3.9, 2.14], [3.62, 4.47, 7.69], [0.79, 8.29, 5.77], [5.25, 1.74, 1.56], [1.34, 9.55, 8.03], [5.98, 7.04, 8.12], [9.22, 8.36, 5.59], [2.79, 6.99, 4.54], [9.32, 7.05, 9.94], [0.06, 3.01, 9.35], [4.17, 2.07, 3.68], [2.48, 2.48, 8.75], [8.69, 0.12, 3.95], [1.18, 3.87, 6.85], [7.78, 4.43, 5.76], [0.92, 5.51, 4.81], [5.66, 3.11, 5.52], [6.23, 1.79, 9.97], [6.57, 7.08, 2.79], [3.12, 8.82, 6.19], [9.91, 10.45, 6.4], [3.15, 9.64, 10.64], [10.19, 1.01, 0.22], [1.46, 0.5, 9.87], [10.13, 9.35, 10.21], [2.23, 9.08, 3.78], [5.49, 5.49, 0.91], [10.67, 5.47, 8.56], [8.11, 5.86, 7.89], [2.06, 0.65, 3.66], [7.23, 3.09, 7.75], [9.45, 3.3, 0.87], [10.41, 7.82, 1.39], [8.72, 4.6, 9.75], [2.81, 1.36, 1.46], [5.75, 5.77, 4.61], [4.18, 6.28, 9.43], [10.06, 3.66, 4.97], [10.47, 4.54, 2.71], [6.97, 3.67, 0.47], [1.81, 5.59, 2.63], [8.69, 8.4, 3.25], [5.76, 0.9, 6.43], [4.36, 6.82, 6.49], [10.35, 7.97, 7.94], [4.88, 2.38, 8.05], [5.81, 8.68, 9.74], [7.19, 9.95, 5.48], [2.93, 5.71, 0.58], [3.71, 8.5, 8.52], [4.88, 8.24, 4.2]], "Mo": [[7.75, 8.45, 0.7], [9.94, 5.98, 6.3], [4.32, 10.6, 4.8], [1.05, 10.12, 1.51], [7.08, 7.25, 5.77], [8.78, 5.93, 4.06], [8.24, 1.87, 5.55], [0.15, 5.41, 0.3], [1.96, 6.51, 7.27], [7.78, 1.34, 1.51]], "Ta": [[6.11, 3.96, 3.0], [6.49, 9.88, 2.79], [3.53, 4.66, 5.04], [10.41, 1.59, 2.75], [3.05, 2.0, 6.1], [1.38, 3.19, 0.79], [4.18, 3.58, 10.42], [7.95, 8.86, 8.1], [1.66, 3.15, 3.79], [4.73, 7.96, 1.13], [8.34, 5.74, 1.46], [1.49, 7.58, 9.97]]}}, "density": {"method": "The volume that VASP's r²SCAN gave after the learned potential's quench.", "known_error": "Against 31 measured amorphous metals it was 3% high on average, and its root-mean-square error in a change was 9%.", "g_per_cm3": 9.81}}